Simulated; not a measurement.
{"formula": "AgSn2", "space_group": "I4/mmm", "property": "plasma frequency and Fermi velocity", "method": {"name": "r²SCAN", "program": "The DFT code and BoltzTraP2 26.3.1", "known_error": "In our tests on 28 metals, its plasma frequencies missed the measured ones by 13% in the median and were mostly too high, most of all in the magnets Fe and FeSn, at 1.7 and 2.6 times the measured."}, "notes": ["BoltzTraP2 interpolated the bands from 1213 irreducible k-points. The sums over the Fermi surface are at 300 K, without spin–orbit coupling. The plasma frequency is Drude's, unscreened. All electrons are taken to have one mean free path λ, which isn't calculated. Correlations that make electrons heavier are left out.", "The remaining notes are on the crystal's structure and ground state.", "r²SCAN puts grey tin, the reference for Sn, about 0.1 eV per atom too far below white tin, the metal (against the real difference in Mehl et al., arXiv:2010.07168). So a metal's formation energy can be about 0.1 eV too high for each Sn atom, as our fit to measured intermetallics also finds, with a wide scatter. That changes its energy above the hull only where elemental Sn is a competing phase."], "caution": "The crystal's structure or ground state is in some doubt; see the notes after the results.", "structure": {"cell": {"a": 3.229, "c": 13.643}, "sites": [["Ag", "2a", 0, 0, 0], ["Sn", "4e", 0, 0, 0.3521]], "relaxed_in": "r²SCAN", "starting_structure": "a calculated one from the Alexandria database"}, "values": {"plasma_frequency_eV": 7.83, "rms_fermi_velocity_1e5_m_per_s": 11.9, "resistivity_times_mean_free_path_1e-16_ohm_m2": 10.4, "lowest_plasma_frequency_eV": 6.29, "highest_plasma_frequency_eV": 8.5, "resistivity_times_mean_free_path_along_best_axis_1e-16_ohm_m2": 9.12, "resistivity_times_mean_free_path_along_worst_axis_1e-16_ohm_m2": 14.4}, "ground_state": {"method": "r²SCAN", "program": "dft", "energy_above_hull_meV_per_atom": 171, "magnetic_order": "none"}, "notes_on_the_results": {"notes": ["The plasma frequency is 8.50 eV in the ab plane and 6.29 along c, with a root mean square of 7.83. On their own k-mesh, these sums have 0.39 states per eV and atom at the Fermi level.", "The resistivity times λ is 9.12 × 10⁻¹⁶ Ω m² in the ab plane and 14.4 along c, with a harmonic mean of 10.4.", "The remaining notes are on the crystal's structure and ground state.", "The crystal's relaxation began in space group Fmmm with 3 atoms in the primitive cell, and ended within 0.03 Å of the higher symmetry of space group I4/mmm.", "Another structure of this formula, one built by analogy with a form of AuSn₂, in space group Pbca, lies 34 meV per atom below the crystal."]}, "run_times": {"this_property": ["r²SCAN single point with band energies, 4 runs (3 atoms, 576 k-points): from 11 s to 19 s (both of those: bands at 320 k-points) on 4 vCPUs (Intel Xeon), summing to 63 s.", "r²SCAN single point with band energies (3 atoms, 576 k-points, bands at 1,213 k-points): 5 s on 16 vCPUs (AMD EPYC).", "BoltzTraP2, band interpolation and Boltzmann transport, 3 runs (3 atoms, 4 bands): from 9 s (192 irreducible k-points) to 14 s (1,213 irreducible k-points) on 4 vCPUs (Intel Xeon), summing to 32 s.", "Together these used 7.7 vCPU-minutes."]}}